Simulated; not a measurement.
{"formula": "KReF8", "space_group": "P4/nmm", "property": "lattice thermal conductivity", "of": {"temperature_K": 300}, "method": {"name": "the phonons' Boltzmann equation with three-phonon, four-phonon and isotope scattering, and wave-like tunnelling between branches, on forces from r²SCAN", "program": "The DFT code, phono3py 4.13 and FourPhonon 1.3, with our own scripts for the force constants", "known_error": "In our tests near 300 K, some in PBEsol, crystals that were too anharmonic for this method or had imaginary modes came out at 0.3 to 4 times the measured value."}, "notes": ["The crystal is taken as perfectly ordered, and any mixing of its elements on one kind of site, as in a solid solution, would usually lower the conductivity, and greatly if their masses differ widely.", "An element's sites are numbered in the order in which the structure lists them.", "Wavevectors q are in the reciprocal axes of the conventional cell.", "The values leave out spin–orbit coupling.", "The remaining notes are on the crystal's structure and ground state.", "The gap of a halide in r²SCAN is typically 25 to 35% too narrow, by our tests."], "caution": "Some of these results are doubtful; see the notes after them.", "values": {"conductivity_W_per_m_K": null}, "structure": {"origin_choice": 2, "cell": {"a": 7.324, "c": 4.949}, "sites": [["K", "2a", 0.75, 0.25, 0], ["Re", "2c", 0.25, 0.25, 0.3951], ["F", "8i", 0.25, 0.0314, 0.598], ["F", "8j", 0.0965, 0.0965, 0.1834]], "relaxed_in": "r²SCAN", "starting_structure": "a guess, made by putting other elements into another crystal's structure, and relaxing or resizing it with learned potentials"}, "ground_state": {"method": "r²SCAN", "program": "dft", "energy_above_hull_meV_per_atom": 0, "magnetic_order": "none"}, "notes_on_the_results": {"notes": ["The conductivity isn't settled, since at 300 K the calculated widths of its phonons are on average 26.8% of their frequencies, counting none as over 100%, and we trust this perturbation theory only up to 8%. Without four-phonon scattering, whose calculated rates are unsure once they are so high, the mean width would be 7.8%. The fitted force constants give no imaginary phonon.", "The solution itself came to 0.60 W/(m K), as a mean over directions. That and the figures below may be far off, and count as no values. In our tests, crystals that were too anharmonic mostly came out at 0.4 to 0.9 times their measured conductivities, but CuI at 4 times. The force constants were fitted to the forces in 64 randomly displaced supercells, with Born charges found by perturbation theory with r²SCAN.", "By direction, the solution came to 0.60 W/(m K) in the plane of a and b, and 0.61 along c.", "The heat capacity is 2.46 MJ/(m³ K). In displacements as large as classical thermal motion's, the cubic forces are 15% of the harmonic ones. The strongest bonds set that figure, which says little of a loosely held atom. Over all the modes, most of which carry little heat, the phonons' widths are on average 26.8% of their frequencies, and would be 7.8% without four-phonon scattering. Four-phonon collisions make 44% of the scattering of those that carry the heat.", "Half of the heat is carried by phonons below 36 cm⁻¹, and nine tenths below 448, in a spectrum that reaches 687 and whose widest gap runs from 133 to 239. Half is carried by free paths of over 1.1 nm, in modes that hold 2.1% of the heat capacity. Half is carried by phonons that are faster than 1.3 km/s, and half by those that live longer than 0.95 ps. These medians follow whichever modes still carry the heat, so more scattering can raise them.", "By frequency, in steps of 100 cm⁻¹ from zero, the shares of the heat are 69, 4, 1, 13, 6 and 3%, with 5% above 600. By branch, counted from the lowest at each wavevector, the first 6 carry 17, 18, 23, 3, 1 and 0%, and the other 54 together 37%.", "These are the 8 modes with the largest shares of the heat on this mesh of 441 wavevectors, each with its number of equivalent wavevectors, its frequency, speed and lifetime, and their joint share: branch 3 at q = (1/7, 0, 0), ×4, 16 cm⁻¹, 2.5 km/s, 4.9 ps, 4.7%; branch 3 at q = (0, 0, 1/9), ×2, 20 cm⁻¹, 2.5 km/s, 7.0 ps, 4.1%; branch 3 at q = (1/7, 0, 1/9), ×8, 26 cm⁻¹, 2.5 km/s, 2.0 ps, 3.5%; branch 2 at q = (1/7, 0, 0), ×4, 11 cm⁻¹, 1.6 km/s, 5.8 ps, 2.4%; branch 1 at q = (1/7, 0, 1/9), ×8, 14 cm⁻¹, 1.3 km/s, 4.5 ps, 2.2%; branch 3 at q = (1/7, 1/7, 0), ×4, 24 cm⁻¹, 2.5 km/s, 2.5 ps, 2.1%; branch 3 at q = (1/7, 1/7, 1/9), ×8, 31 cm⁻¹, 2.3 km/s, 1.3 ps, 1.7%; branch 1 at q = (1/7, 0, 0), ×4, 7 cm⁻¹, 1.1 km/s, 7.6 ps, 1.4%. The modes nearest Γ also stand for the longer waves that the mesh misses, so their shares, and those of the lowest frequencies, depend on the mesh. The four-phonon rates are sampled at random, so the lifetime and share of a mode that is scattered mostly that way can be far off.", "It would be 35% higher without four-phonon scattering, the same with one isotope of each element, and the same by relaxation times, which treat every collision as resisting the flow. Tunnelling between modes gives 73% of it, or 0.44 W/(m K), which is left out of the shares of the heat above. Our own correction for the longest sound waves, which phono3py's mesh samples poorly, gives 3% of the conductivity. In grains of 100 nm, whose walls scatter every phonon, it is 0.60 W/(m K), or 100% as much. That includes 0.44 W/(m K) of tunnelling, which was calculated again with the walls' scattering added to the modes' widths. Of the heat in those grains, tunnelling aside, half is carried below 37 cm⁻¹ and nine tenths below 451, and the lowest three branches carry 57%. Tunnelling isn't calculated again for the mean values without four-phonon scattering and with one isotope of each element, but is held at 0.44 W/(m K).", "By the fitted force constants, the lowest optical mode at Γ is 43 cm⁻¹, with 98% of its kinetic energy on F (56% on F1 and 42% on F2); and the lowest mode of the waves that double the cell, at X, is 29 cm⁻¹, moving the atoms mostly perpendicular to c, with 55% of its kinetic energy on F (39% on F1 and 16% on F2) and 38% on Re. Under 40 cm⁻¹ the fit can be off by tens of cm⁻¹, and can hide a weak instability. A mode can be low because its atoms are heavy, so these shares needn't show which atom is held most loosely.", "At 300 K its phonons are strongly damped. Heat then also shifts their frequencies, which is left out, and can change the value by a third or more.", "A separate calculation of its harmonic spectrum, by frozen waves, found no imaginary mode at its own wavevectors."]}, "run_times": {"this_property": ["Drawing of randomly displaced supercells: 2 s on 4 vCPUs (Intel Xeon).", "r²SCAN single point, 64 runs: from 6 s (80 atoms, 4 k-points) to 34 s (100 atoms, 4 k-points) on 16 vCPUs, summing to 15 min.", "r²SCAN single point, 4 runs (60 atoms, 4 k-points): 12 to 22 s each on 4 vCPUs, summing to 75 s.", "r²SCAN DFPT permittivity and Born charges with their ground state (20 atoms, 54 k-points, further k-points of its own for the field's response): 12 s on 16 vCPUs (AMD EPYC).", "phono3py and FourPhonon, phonon Boltzmann transport with three-phonon scattering and randomly sampled four-phonon processes, after a fit of force constants to given forces (20 atoms, 441 three-phonon q-points): 3.4 min on 16 vCPUs (AMD EPYC).", "Together these used 5.0 vCPU-hours."]}}